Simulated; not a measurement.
{"material": "amorphous In₇₂Zn₁₇Al₁₁ oxide", "family": "amorphous oxide semiconductors", "design": {"base": "In", "second": "Al", "second_percent": 11, "third": "Zn", "third_percent": 17, "fourth": null, "fourth_percent": 0}, "nominal_atomic_percent": {"Al": 4.55, "In": 29.81, "O": 58.59, "Zn": 7.04}, "method": "The learned potential PET-MAD-S 1.6 cooled 6 melts of about 99 atoms (starting temperature 3000 to 3300 K) at 67 to 220 K/ps, with its pressure corrected to DFT's, to 45% of their starting temperature, and then to 300 K in a few ps. r²SCAN+rVV10 then relaxed each glass's atoms and volume at 0 K. Springs kept the hot anions from pairing. So fast a quench leaves more disorder than a real glass has, and the composition may really crystallise or unmix. VASP then calculated the cells in r²SCAN+rVV10 at one k-point, without spin. A cell counts as relaxed if no force is over 0.15 eV/Å. A learned potential proposes how the ions follow a strain or a field, and directions in which it slides are pinned. That can leave one cell's modulus a fifth too high. The moduli are Voigt's averages, an upper bound. Neighbours are counted within 1.32 times the cation's usual distance to its three nearest anions, and their means are over the cations. The mean bond length averages each kind of bond's median. The formation energy is from the elements' crystals and molecules, whose runs had their own cutoff and k-meshes, with no correction. The electrons' responses are plain r²SCAN's. ε∞ is from our DFT code, by perturbation theory on a 3×3×3 mesh, with the cells as VASP had relaxed them. The ions' part of κ is VASP's, with Born charges from a finite field at one k-point. The spectrum is VASP's, of independent electrons on a 3×3×3 mesh, with the empty bands raised by HSE06's shift. Tauc's line is fitted where α is 30,000 to 200,000 per cm, and no gap is given where it ends well below the cells' lowest transitions. The index is at 633 nm, from our DFT code's ε∞, with that spectrum's dispersion.", "check_against_measurements": {"summary": "Against measurements on dense films and bulk glasses of oxides and oxynitrides, this method's mean error, and its root-mean-square error in a change, were: density 1% low and 5% (45 cases); Young's modulus 18% low and 21% (29 cases); index 1% high and 3% (34 cases); dielectric constant κ 3% low and 37% (76 cases); Tauc gap 13% low and 23% (31 cases, and 1 with no value). Over amorphous materials of all sorts, they were 1% high and 2% for 50 bond lengths, and 1% high and 13% for 53 coordination numbers. No formation energy or thermal conductivity was compared. Those cases had ε∞ from VASP's finite field at one k-point, so the index and κ with our DFT code's ε∞ haven't been compared with measurements.", "properties": {"density": {"bar": "met", "least_change_taken_as_resolved": "12%"}, "Young's modulus": {"bar": "missed, with an error in a change of 21% (23% among films), against a bar of 11% and 64% for predicting no change", "least_change_taken_as_resolved": "26%"}, "refractive index": {"bar": "missed, with an error in a change of 4.1% among films, against a bar of 3.5% and 19% for predicting no change", "least_change_taken_as_resolved": "7%"}, "dielectric constant κ": {"bar": "missed, with an error in a change of 37% (45% among films), against a bar of 15% and 90% for predicting no change", "least_change_taken_as_resolved": "57%"}, "mean bond length": {"bar": "missed, with an error in a change of 2.7% among films, against a bar of 2% and 22% for predicting no change", "least_change_taken_as_resolved": "4%"}, "mean coordination number": {"bar": "missed, with an error in a change of 13% (15% among films), against a bar of 10% and 69% for predicting no change", "least_change_taken_as_resolved": "17%"}}}, "density_g_per_cm3": {"mean": 6.354, "standard_error": 0.027, "cells": 6}, "youngs_modulus_gpa": {"mean": 107.004, "standard_error": 1.359, "cells": 6}, "refractive_index": {"mean": 2.136, "standard_error": 0.008, "cells": 4}, "static_dielectric_constant": {"mean": 15.05, "standard_error": 0.888, "cells": 4}, "mean_coordination": {"mean": 5.252, "standard_error": 0.031, "cells": 6}, "mean_bond_length_angstrom": {"mean": 2.098, "standard_error": 0.002, "cells": 6}, "formation_energy_ev_per_atom": {"mean": -1.904, "standard_error": 0.008, "cells": 6}, "reuss_lower_bound_on_youngs_modulus_gpa": 95.784, "neighbours": {"Al": {"O": {"number": 4.556, "median_distance_angstrom": 1.813}}, "In": {"O": {"number": 5.548, "median_distance_angstrom": 2.153}}, "O": {"Al": {"number": 0.353, "median_distance_angstrom": 1.813}, "In": {"number": 2.822, "median_distance_angstrom": 2.153}, "Zn": {"number": 0.537, "median_distance_angstrom": 1.995}}, "Zn": {"O": {"number": 4.452, "median_distance_angstrom": 1.995}}}, "notes_on_the_results": {"remarks": ["3 of the 6 melts showed Bragg peaks at first, and ended amorphous only when cooled again, faster.", "HSE06's highest filled and lowest empty levels at Γ, which may be a defect's, lie 2.38, 2.20, 2.20, 2.25 eV apart in the cells. It puts the six levels on each side of the gap 1.12 eV further apart, on average, than r²SCAN does.", "No Tauc gap is given, since the fitted line ends below the cells' lowest transitions.", "The cells' own indices are 2.122, 2.129, 2.158, 2.133, and those cells' mean density is 6.349 g/cm³."]}, "run_times": ["melt and quench on the learned potential PET-MAD-S 1.6, 6 runs (99 atoms): 8,527 to 14,964 s each on 4 vCPUs (AMD EPYC).", "r²SCAN response to a field in our DFT code, 4 runs (99 atoms): 25 to 34 s each on one H100."]}